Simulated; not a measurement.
{"step": "O2* → 2 O*", "face": "Ir(111)", "about": "Part of a network of reactions for the thermal atomic layer deposition of Ir on itself. The slab was cut from the crystal at rev-vdW-DF2's lattice (a = 3.859 Å), and is 11.1 Å thick, with its lowest 67% of atoms held. In rev-vdW-DF2's tests of this slab with Cl, CO and an adatom, a finer k-mesh than the energies' moved an energy of adsorption by up to 0.02 eV (1.0%), a wider cell (where the site was the same) by 0.05 eV (2.3%), and more held layers by 0.06 eV (2.9%), where the percentages are of those energies' mean size.", "method": "Plane-wave PAW DFT in our DFT code. rev-vdW-DF2 made the structures and vibrations, from starts that learned potentials proposed, and r²SCAN+rVV10, optB88-vdW and RPBE are single points on those structures. optB88-vdW is close kin to rev-vdW-DF2, so their agreement shows little, and RPBE has no dispersion, so it binds large fragments too weakly. A star marks what is adsorbed. Each fragment is alone in its cell on a clean face, where a film that grows is crowded and rough. Energies are electronic, with no zero-point energy unless they say so. The slab is Ir96, with its lowest 64 atoms held, in a cell of 1.03 nm² by 27.5 Å, with a dipole correction. Its k-mesh is 2×2 shifted for structures and 3×3 shifted for energies, which are extrapolated from a Gaussian smearing of 0.2 eV. Each energy had a search for lower electronic states. rev-vdW-DF2's also tested for a magnet, and the other methods have spin only where it found one. Wavenumbers are with the slab held still, so by the reduced mass the stretch of a bond to one of its atoms is too low, by up to about half where that atom is much the lighter. Reactants and products are each at their lowest found, and apart, from runs that aren't among those timed here. For a metal complex that any cycle doses, a whole silane, H2, O2, O3 and N2O, that is only among the forms in which it lands from the gas. Free molecules and solids were relaxed in rev-vdW-DF2 too, in cells and meshes of their own, and each method has one cutoff for them and the slab. Atoms count as bonded within 1.22 times the sum of their covalent radii plus 0.1 Å, and hollows of different stacking aren't told apart.", "search": "The learned potential PET-MAD began 18 scans and 40 guesses with the bonds half made, and refined the lowest, which it also tried at 24 other places. DFT tried 2 of the lowest paths, and a lower one may exist. Moves between sites and conformers are taken to be faster than the step. One calculator jumped between all these structures, which is the likely cause of any warning on its trajectory's energy.", "known_errors": ["Against 15 barriers of small molecules on Ru, Rh, Ir and NiAl, derived from measurements (three are those of functionals that match molecular beams, one of them RPBE), the mean absolute error was 0.41 eV (46% of the mean size) in rev-vdW-DF2, 0.50 (55%) in r²SCAN+rVV10, 0.35 (39%) in optB88-vdW and 0.16 (18%) in RPBE. On average rev-vdW-DF2 put the 7 from the gas 0.56 eV (77%) too low, the 5 splittings on the surface 0.29 eV (31%) too low and the 3 recombinations 0.28 eV (22%) too high. In rev-vdW-DF2, 29 differences between them of over 0.2 eV (0.87 on average) were 58% off, and 86% had the right sign. So rev-vdW-DF2 missed our pass mark (0.2 eV and 25%, with differences under 50% off and 85% right in sign). RPBE met it. Trends between faces are barely tested. No measured case had a halogen, a precursor or a large ligand, or was on Mo or a silicide.", "A random 162 steps were searched again on PET-MAD alone, about three times as hard and from another seed. In rev-vdW-DF2 its top was over 0.1 eV lower (about 14% of a typical barrier) in 24, and that much higher in 11. Only 10 of the lower ones were converged saddles that lead to the products, and those were at most 0.5 eV lower.", "As a test of the program alone, VASP made r²SCAN+rVV10 single points on the same structures for 1099 steps of smaller fragments without spin. Its barriers differed from our DFT code's by a mean 0.004 eV (0.6% of their mean size), and by at most 0.03."], "outcome": "The top is a saddle that was converged on DFT's forces, with a negative curvature along its mode. DFT relaxations from its two sides gave the structures before and after it. Those could stop at 0.05 eV/Å, so either may be a shelf and no true minimum.", "top_above_the_reactants_eV": {"rev-vdW-DF2": 0.13, "r²SCAN+rVV10": 0.22, "optB88-vdW": 0.1, "RPBE": 0.13, "range": "0.12 eV, 83% of their mean size (0.12 eV without RPBE)"}, "top_above_the_free_molecule_eV": {"rev-vdW-DF2": -1.46, "r²SCAN+rVV10": -1.32, "optB88-vdW": -1.51, "RPBE": -0.73, "range": "0.78 eV, 62% of their mean size (0.19 eV without RPBE)", "signs": "agree"}, "reaction_energy_eV": {"rev-vdW-DF2": -2.37, "r²SCAN+rVV10": -2.57, "optB88-vdW": -2.37, "RPBE": -2.16, "range": "0.41 eV, 17% of their mean size (0.20 eV without RPBE)", "signs": "agree"}, "rates": {"about": "By transition-state theory, at kT/h over the highest in free energy of the top and the two sides, with no tunnelling, diffusion or count of equivalent paths. Where two fragments meet, a constant is per site, and is to be multiplied by both coverages. The adsorbate's atoms vibrate harmonically on a rigid slab, with imaginary modes and those under 50 cm⁻¹ raised to that, which understates the entropy of what is loosely bound.", "°C": [200, 300, 400], "forward": {"rev-vdW-DF2_zero_point_change_to_the_top_eV": -0.03, "rev-vdW-DF2_prefactor_over_the_top_at_300_°C_per_s": "9.0e+12", "log10_rate_constant_per_s": {"rev-vdW-DF2": [11.9, 12.1, 12.3], "r²SCAN+rVV10": [10.9, 11.3, 11.6], "optB88-vdW": [12.2, 12.4, 12.5], "RPBE": [11.8, 12.1, 12.2], "range": [1.3, 1.1, 0.9], "range_without_RPBE": [1.3, 1.1, 0.9]}}, "backward": {"rev-vdW-DF2_zero_point_change_to_the_top_eV": -0.03, "rev-vdW-DF2_prefactor_over_the_top_at_300_°C_per_s": "2.1e+13", "log10_rate_constant_per_s": {"rev-vdW-DF2": [-13.0, -8.4, -5.1], "r²SCAN+rVV10": [-16.2, -11.0, -7.3], "optB88-vdW": [-12.7, -8.1, -4.9], "RPBE": [-10.8, -6.6, -3.6], "range": [5.4, 4.4, 3.7], "range_without_RPBE": [3.5, 2.9, 2.4]}}, "from_the_gas": {"about": "Of an ideal gas that is trapped at every collision, and then either leaves or takes this step, on 15 sites a nm².", "collisions_per_site_and_s_at_10_Pa": [14000.0, 13000.0, 12000.0], "log10_chance_per_collision": {"rev-vdW-DF2": [0.0, 0.0, 0.0], "r²SCAN+rVV10": [0.0, 0.0, 0.0], "optB88-vdW": [0.0, 0.0, 0.0], "RPBE": [0.0, 0.0, 0.0], "range": [0.0, 0.0, 0.0], "range_without_RPBE": [0.0, 0.0, 0.0]}}}, "in_rev-vdW-DF2": {"apart": {"O2*": "O to 1 Ir (×2)", "O*": "O to 3 Ir"}, "along_the_path": {"before": {"eV_against_the_top_on_the_structures_mesh": -0.13, "parting_O1–O2_Å": 1.4, "bonded": "O to 1 Ir (×2)"}, "top": {"eV_against_the_top_on_the_structures_mesh": 0.0, "parting_O1–O2_Å": 1.68, "bonded": "O to 1 Ir (×2)"}, "after": {"eV_against_the_top_on_the_structures_mesh": -0.46, "parting_O1–O2_Å": 2.81, "bonded": "O to 1 Ir (×2)"}}, "at_the_top": {"bonds_to_the_slab_Å": {"O1–Ir(s)": [1.86], "O2–Ir(s)": [1.86]}, "bader_charge_e": -0.84, "bader_charges_e": {"O1": -0.42, "O2": -0.42}, "work_function_eV": {"clean": 5.75, "with_it": 6.03}, "d_band_centre_of_the_bonded_atoms_when_clean_eV": -2.13, "largest_move_of_a_slab_atom_Å": 0.15, "wavenumbers_cm-1": "401i 116 205 302 579 620", "structure_Å": "O1 0.00 0.00 1.94; O2 0.83 -1.46 1.93; Ir(s) -0.27 0.45 0.15; Ir(s) 1.10 -1.91 0.14"}}, "run_times": ["a search for a fragment's poses with the learned potential PET-MAD (98 atoms): 191 s on 16 vCPUs (AMD EPYC).", "a search for a step's saddles with the learned potential PET-MAD (98 atoms): 664 s on 16 vCPUs (AMD EPYC).", "rev-vdW-DF2 search for a saddle and its ends in our DFT code, with the learned potential PET-MAD choosing the steps (98 atoms): 591 s on 16 vCPUs (AMD EPYC).", "rev-vdW-DF2 relaxation of a slab in our DFT code (96 atoms): 58 s on 16 vCPUs (AMD EPYC).", "rev-vdW-DF2 single point on a slab in our DFT code, with a search for lower electronic states, 3 runs (96 to 98 atoms): 30 to 457 s each on 16 vCPUs (AMD EPYC).", "r²SCAN+rVV10 single point on a slab in our DFT code, with a search for lower electronic states, 2 runs (96 to 98 atoms): 187 to 206 s each on 16 vCPUs (AMD EPYC).", "optB88-vdW single point on a slab in our DFT code, with a search for lower electronic states, 2 runs (96 to 98 atoms): 52 to 69 s each on 16 vCPUs (AMD EPYC).", "RPBE single point on a slab in our DFT code, with a search for lower electronic states, 2 runs (96 to 98 atoms): 39 to 40 s each on 16 vCPUs (AMD EPYC).", "rev-vdW-DF2 force constants of an adsorbate by finite differences in our DFT code (98 atoms): 244 s on 16 vCPUs (AMD EPYC)."]}